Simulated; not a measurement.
{"formula": "LaRu2SiC", "space_group": "Cmcm", "property": "Bader charges", "method": {"name": "r²SCAN, with Bader's analysis of the density", "program": "our DFT code", "known_error": "In our tests on over 100 crystals, our DFT code's and VASP's mean charges of an element differed by 0.01 e in the median, and by about 0.3 e at most, in perchlorates, where our DFT code's match a calculation with all the electrons."}, "notes": ["A Bader charge is not an oxidation state: in a salt it's usually smaller, and in an alloy it also counts how the atoms share the space.", "Our own script averages the atoms' charges, and gives any maximum of the density on a bond between two like atoms of a non-metal or metalloid to those atoms.", "Electrons between the atoms, as in an electride, count as an atom's unless the density has a maximum there."], "structure": {"cell": {"a": 4.01, "b": 11.13, "c": 7.195}, "sites": [["La", "4c", 0, 0.4472, 0.25], ["Ru", "8f", 0, 0.1644, 0.0589], ["Si", "4c", 0, 0.7271, 0.25], ["C", "4a", 0, 0, 0]], "relaxed_in": "r²SCAN", "starting_structure": "a calculated one from the Alexandria database"}, "values": {"mean_charges_e": {"La": 1.64, "Ru": -0.31, "Si": 0.03, "C": -1.06}, "mean_basin_volumes_Å3": {"La": 19.1, "Ru": 17.5, "Si": 14.4, "C": 11.8}}, "ground_state": {"method": "r²SCAN", "program": "our DFT code", "energy_above_hull_meV_per_atom": 0, "magnetic_order": "none"}, "run_times": {"this_property": ["Our DFT code, r²SCAN single point with Bader charges (10 atoms, 540 k-points): 34 s on 4 vCPUs (AMD EPYC)."]}}